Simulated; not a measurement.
{"material": "GaSe-type AlS on HfS₂, antiparallel", "series": ["One layer on HfS₂, antiparallel, on a common lattice: the upper layer changes", "GaSe-type AlS on one layer, antiparallel, on a common lattice: the lower layer changes"], "method": "Plane-wave PAW DFT in VASP, with static nuclei and a dipole correction, for a free-standing stack. It's relaxed in r²SCAN+rVV10 at 380 eV and 12×12 k-points, and again in each of rev-vdW-DF2, optB86b-vdW and LDA, on that method's own lattice. The layers are strained to one lattice, at which their tensions cancel, so there is no moiré. HSE06-D3(BJ) gives single points on the r²SCAN+rVV10 structures, at 350 eV and 9×9 k-points. Levels are generalised Kohn–Sham ones, on the mesh and the lines of symmetry, or for HSE06 on its mesh and at the main method's edges and valleys. Spin–orbit coupling is left out unless it's named, and starts with spin were tried in r²SCAN+rVV10. Each layer's type of structure is assumed, and it may never have been made in that form. The whole upper layer is shifted along the cell's long diagonal, and at each shift only its mean place in the plane is held. Each stacking keeps its symmetry, which in the hollows is threefold. Barriers and stresses are read from a Fourier series through those energies and slopes. Real bilayers switch by moving their walls, so the barrier gives no coercive field. The FFT grids are set by hand, so that compared runs share them, and VASP warns wherever one is under its accurate size.", "definitions": "In the eclipsed stacking the facing anions lie over each other, and the hollow ones are a third and two thirds of the cell's long diagonal from it. A stacking's letters are its planes' sites from the bottom, with capitals for the anions and a space between layers. Two layers are parallel if the sites run the same way from the first plane of each to its second. The binding energy is against the layers alone on the same lattice, per area of one interface, and a spacing is between the facing planes of atoms. The potential's step is the electrostatic potential in the vacuum above less that below, and so is positive where the dipole points up. An electron's vacuum level is that much higher below than above. The polarisation is the dipole per area, which is ε₀ times the step. The moved electrons are those that cross the middle of a gap as the layers are put together.", "known_errors": ["Against measurements, r²SCAN+rVV10's mean absolute error, as a share of their mean, is 16% for the steps of BN's and four dichalcogenides' parallel stacks of 2 to 6 layers (chiefly Wang et al., arXiv:2108.07659, and Cao et al., arXiv:2407.20303; 14 values, mostly too low; 18% in changes between like cases, with 13 of 16 the right way; mark met); 2.8% for a BN bilayer's steps up to 1.7 GPa (arXiv:2609.30491; 5 values, mostly too high; 13% in changes between like cases, with 10 of 10 the right way; mark met); 6% for the splittings at K between the layers of WSe₂ (2 values; 36% in changes between like cases, with 1 of 1 the right way; mark met); 7% for bilayers' shear modes (10 values, mostly too low; 29% in changes between like cases, with 4 of 4 the right way; mark met); 6% for their breathing modes (7 values, mostly too low; 48% in changes between like cases, with 5 of 5 the right way; mark met); 51% for a shear wall's width in WS₂ (Weston et al., arXiv:1911.12664, who don't define it; 1 value, too high; mark missed); 0.3% for hexagonal layers' lattice constants, against their bulk crystals' (11 values, mostly too high; 2.2% in changes between like cases, with 53 of 53 the right way; mark met); 1.6% for the distances between layers' middles, against their bulk crystals' (13 values, mostly too high; 3.4% in changes between like cases, with 67 of 67 the right way; mark met). The marks are our own, and were set beforehand.", "Barriers and binding energies weren't checked against measurements. In an early sample of these bilayers, the bridge's energy differs from the RPA's by 6% (40 cases, and 30% at worst) in r²SCAN+rVV10, and by 77% (40 cases, mostly above, and 124% at worst) in HSE06-D3(BJ). Neither the RPA nor HSE06-D3(BJ) has its own spacings, on which that energy depends steeply.", "The LDA has no long-range dispersion. Its binding energies in an early sample of bilayers differ from r²SCAN+rVV10's by 34% (144 cases, mostly below, and 50% at worst).", "In an early sample, Quantum ESPRESSO differs from VASP by 7% (47 cases, mostly below, and at worst −9.9 against +1.9 mV) in the step, and 11% (56 cases, mostly below, and 18% at worst) in the bridge's energy. Each such percentage is the sum of the differences' sizes over the sum of the values'. A later case can differ by more than the sample's worst.", "A Janus layer's own step differs between the codes through Quantum ESPRESSO's potentials, which were made for PBE. In one MoSSe layer its step is 11% under VASP's with PseudoDojo's and 5% over with SG15's, while harder potentials move VASP's by under 2%.", "Band edges and gaps weren't checked against measurements. These methods' gaps, HSE06's included, are usually under a free layer's quasiparticle gap."], "layers_from_the_bottom": [{"layer": "HfS₂", "structure": "octahedral (T)", "r²SCAN+rVV10": {"own_lattice_constant_A": 3.627, "strain_percent": -1.02, "size_of_its_own_step_V": 0.0}}, {"layer": "GaSe-type AlS", "structure": "of GaSe's type", "r²SCAN+rVV10": {"own_lattice_constant_A": 3.557, "strain_percent": 0.93, "size_of_its_own_step_V": 0.0}}], "symmetry": "The two hollow stackings aren't related by symmetry, so they can differ in energy, and their dipoles needn't be opposite.", "lattice_constant_A": {"r²SCAN+rVV10": 3.59, "rev-vdW-DF2": 3.59, "optB86b-vdW": 3.586, "LDA": 3.538}, "binding_energy_in_the_lower_hollow_meV_per_A2": {"r²SCAN+rVV10": 16.02, "LDA": 10.44}, "stackings": {"first hollow": {"sites": "AbC AccA", "spacing_A": {"r²SCAN+rVV10": 3.136, "rev-vdW-DF2": 3.056, "optB86b-vdW": 3.064, "LDA": 2.921}, "potential's_step_mV": {"r²SCAN+rVV10": 45.9, "rev-vdW-DF2": 55.1, "optB86b-vdW": 53.6, "LDA": 89.3, "HSE06-D3(BJ)": 10.4}, "upward_force_left_on_the_upper_layer_eV_per_A_per_cell": {"HSE06-D3(BJ)": -0.079}, "electrons_moved_up_1e12_per_cm2": {"r²SCAN+rVV10": [-1.38]}, "shear_mode_of_rigid_layers_per_cm": {"r²SCAN+rVV10": 18.3, "rev-vdW-DF2": 18.9, "optB86b-vdW": 18.7, "LDA": 20.1}, "breathing_mode_of_rigid_layers_per_cm": {"r²SCAN+rVV10": 37.0, "rev-vdW-DF2": 38.4, "optB86b-vdW": 38.1, "LDA": 39.9}, "gap_eV": {"r²SCAN+rVV10": 1.161, "rev-vdW-DF2": 0.956, "rev-vdW-DF2 with spin–orbit coupling": 0.949, "optB86b-vdW": 0.971, "LDA": 0.838, "HSE06": 1.648}, "valence_and_conduction_edges_against_the_vacuum_above_eV": {"r²SCAN+rVV10": [-6.296, -5.136], "rev-vdW-DF2": [-6.298, -5.342], "rev-vdW-DF2 with spin–orbit coupling": [-6.294, -5.345], "optB86b-vdW": [-6.276, -5.305], "LDA": [-6.261, -5.423], "HSE06": [-6.639, -4.99]}, "their_places": {"r²SCAN+rVV10": ["0.30 of the way from Γ to K, with 10% and 90% on the layers from the bottom", "M, with 99% and 1% on the layers from the bottom"], "rev-vdW-DF2 with spin–orbit coupling": ["0.27 of the way from Γ to K, with 18% and 82% on the layers from the bottom", "M, with 99% and 1% on the layers from the bottom"], "HSE06": ["0.30 of the way from Γ to K, with 10% and 90% on the layers from the bottom", "M, with 100% and 0% on the layers from the bottom"]}}, "second hollow": {"sites": "AbC BaaB", "energy_over_the_first_hollow_meV_per_cell": {"r²SCAN+rVV10": 10.19, "optB86b-vdW": 11.84, "LDA": 19.03, "HSE06-D3(BJ)": 14.26}, "spacing_A": {"r²SCAN+rVV10": 3.209, "rev-vdW-DF2": 3.122, "optB86b-vdW": 3.13, "LDA": 3.024}, "potential's_step_mV": {"r²SCAN+rVV10": 17.0, "rev-vdW-DF2": 6.0, "optB86b-vdW": 6.2, "LDA": 16.7, "HSE06-D3(BJ)": -4.8}, "upward_force_left_on_the_upper_layer_eV_per_A_per_cell": {"HSE06-D3(BJ)": -0.081}, "electrons_moved_up_1e12_per_cm2": {"r²SCAN+rVV10": [-0.35]}, "shear_mode_of_rigid_layers_per_cm": {"r²SCAN+rVV10": 14.6, "rev-vdW-DF2": 14.8, "optB86b-vdW": 14.8, "LDA": 13.3}, "breathing_mode_of_rigid_layers_per_cm": {"r²SCAN+rVV10": 34.5, "rev-vdW-DF2": 36.4, "optB86b-vdW": 36.2, "LDA": 35.4}, "gap_eV": {"r²SCAN+rVV10": 1.148, "rev-vdW-DF2": 0.93, "rev-vdW-DF2 with spin–orbit coupling": 0.923, "optB86b-vdW": 0.945, "LDA": 0.812, "HSE06": 1.649}, "valence_and_conduction_edges_against_the_vacuum_above_eV": {"r²SCAN+rVV10": [-6.302, -5.154], "rev-vdW-DF2": [-6.307, -5.377], "rev-vdW-DF2 with spin–orbit coupling": [-6.303, -5.38], "optB86b-vdW": [-6.285, -5.34], "LDA": [-6.285, -5.473], "HSE06": [-6.644, -4.995]}, "their_places": {"r²SCAN+rVV10": ["0.30 of the way from Γ to K, with 9% and 91% on the layers from the bottom", "M, with 100% and 0% on the layers from the bottom"], "rev-vdW-DF2 with spin–orbit coupling": ["0.30 of the way from Γ to K, with 14% and 86% on the layers from the bottom", "M, with 100% and 0% on the layers from the bottom"], "HSE06": ["0.33 of the way from Γ to K, with 8% and 92% on the layers from the bottom", "M, with 100% and 0% on the layers from the bottom"]}}, "bridge": {"sites": "midway between the hollows", "energy_over_the_first_hollow_meV_per_cell": {"r²SCAN+rVV10": 16.64, "LDA": 20.85, "HSE06-D3(BJ)": 22.49}, "spacing_A": {"r²SCAN+rVV10": 3.245, "LDA": 3.072}, "potential's_step_mV": {"r²SCAN+rVV10": 49.5, "LDA": 85.8, "HSE06-D3(BJ)": 17.9}, "upward_force_left_on_the_upper_layer_eV_per_A_per_cell": {"HSE06-D3(BJ)": -0.074}}, "eclipsed": {"sites": "AbC CbbC", "energy_over_the_first_hollow_meV_per_cell": {"r²SCAN+rVV10": 63.74, "optB86b-vdW": 66.05, "LDA": 57.58, "HSE06-D3(BJ)": 92.36}, "spacing_A": {"r²SCAN+rVV10": 3.691, "rev-vdW-DF2": 3.591, "optB86b-vdW": 3.592, "LDA": 3.514}, "potential's_step_mV": {"r²SCAN+rVV10": 118.9, "rev-vdW-DF2": 151.7, "optB86b-vdW": 147.0, "LDA": 200.2, "HSE06-D3(BJ)": 79.6}, "upward_force_left_on_the_upper_layer_eV_per_A_per_cell": {"HSE06-D3(BJ)": -0.071}}}, "sliding_between_the_hollows": {"change_in_the_step_from_the_first_to_the_second_mV": {"r²SCAN+rVV10": -28.9, "rev-vdW-DF2": -49.1, "optB86b-vdW": -47.5, "LDA": -72.6, "HSE06-D3(BJ)": -15.3}, "half_the_change_in_polarisation_pC_per_m": {"r²SCAN+rVV10": 0.128, "rev-vdW-DF2": 0.217, "optB86b-vdW": 0.21, "LDA": 0.322, "HSE06-D3(BJ)": 0.068}, "methods_agree_on_that_change's_sign": "yes", "methods_agree_on_the_lower_hollow": "yes", "barrier_from_the_lower_hollow_meV_per_cell": {"r²SCAN+rVV10": 17.18, "LDA": 22.79}, "barrier_from_the_lower_hollow_meV_per_A2": {"r²SCAN+rVV10": 1.539, "LDA": 2.103}, "barrier_from_the_higher_hollow_meV_per_cell": {"r²SCAN+rVV10": 6.98, "LDA": 3.76}, "largest_shear_stress_out_of_the_lower_hollow_MPa": {"r²SCAN+rVV10": 332.0, "optB86b-vdW": 352.0, "LDA": 415.0}}, "r²SCAN+rVV10_along_the_long_diagonal": {"shift_from_the_eclipsed_stacking_A": [0.0, 1.036, 2.073, 2.591, 3.109, 3.627, 4.146, 5.182], "energy_meV_per_cell": [63.74, 39.66, 0.0, 8.01, 16.64, 14.9, 10.19, 41.54], "spacing_A": [3.691, 3.467, 3.136, 3.201, 3.245, 3.234, 3.209, 3.482], "potential's_step_mV": [118.9, 98.2, 45.9, 54.8, 49.5, 30.6, 17.0, 88.5]}, "r²SCAN+rVV10_structure_in_the_first_hollow": {"cell_A": [[3.1092, -1.7951, 0.0], [3.1092, 1.7951, 0.0], [0.0, 0.0, 25.0]], "fractional_positions": {"S": "0.0000 0.0000 0.2853; 0.6667 0.6667 0.4017; 0.0000 0.0000 0.5272; 0.0000 0.0000 0.7133", "Hf": "0.3333 0.3333 0.3435", "Al": "0.6667 0.6667 0.5684; 0.6667 0.6667 0.6719"}}, "run_times": ["r²SCAN+rVV10 relaxation in VASP, 13 runs (3 to 7 atoms): 53 to 828 s each on 8 vCPUs (AMD EPYC, Intel Xeon).", "r²SCAN+rVV10 relaxation in VASP, 7 runs (3 to 7 atoms): 103 to 1,297 s each on 16 vCPUs (AMD EPYC, Intel Xeon).", "r²SCAN+rVV10 single point and bands in VASP, 2 runs (7 atoms): 221 to 266 s each on 16 vCPUs (AMD EPYC).", "r²SCAN+rVV10 single points in VASP, 2 runs (7 atoms): 480 to 633 s each on 8 vCPUs (AMD EPYC).", "rev-vdW-DF2 relaxation in VASP, 18 runs (3 to 7 atoms): 23 to 415 s each on 8 vCPUs (AMD EPYC, Intel Xeon).", "rev-vdW-DF2 single point and bands in VASP, 2 runs (7 atoms): 116 to 125 s each on 8 vCPUs (AMD EPYC, Intel Xeon).", "rev-vdW-DF2 single point and bands with spin–orbit coupling in VASP, 2 runs (7 atoms): 562 to 696 s each on 16 vCPUs (AMD EPYC).", "rev-vdW-DF2 single points in VASP, 2 runs (7 atoms): 203 to 367 s each on 8 vCPUs (AMD EPYC, Intel Xeon).", "optB86b-vdW relaxation in VASP, 18 runs (3 to 7 atoms): 30 to 482 s each on 8 vCPUs (AMD EPYC, Intel Xeon).", "optB86b-vdW single point and bands in VASP, 2 runs (7 atoms): 80 to 84 s each on 8 vCPUs (AMD EPYC, Intel Xeon).", "optB86b-vdW single points in VASP, 2 runs (7 atoms): 202 to 315 s each on 8 vCPUs (AMD EPYC).", "LDA relaxation in VASP, 18 runs (3 to 7 atoms): 13 to 438 s each on 8 vCPUs (AMD EPYC, Intel Xeon).", "LDA single point and bands in VASP, 2 runs (7 atoms): 128 to 138 s each on 8 vCPUs (AMD EPYC).", "LDA single points in VASP, 2 runs (7 atoms): 292 to 295 s each on 8 vCPUs (AMD EPYC).", "HSE06-D3(BJ) single point in VASP, 4 runs (7 atoms): 1,188 to 1,665 s each on 32 vCPUs (AMD EPYC).", "r²SCAN+rVV10 single points with spin in VASP, 2 runs (7 atoms): 322 to 405 s each on 8 vCPUs (AMD EPYC, Intel Xeon).", "r²SCAN+rVV10 single points of the layers, together and alone, in VASP, 2 runs (7 atoms): 234 to 289 s each on 8 vCPUs (AMD EPYC).", "r²SCAN+rVV10 relaxation in VASP (7 atoms): 197 s on 32 vCPUs (AMD EPYC)."]}